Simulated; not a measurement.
{"formula": "Zr2GaN", "space_group": "P6_3/mmc", "property": "orbital make-up of the electronic states", "method": {"name": "r²SCAN, with Löwdin's projections of the states", "program": "our DFT code", "known_error": "In our tests on 61 crystals, our DFT code and VASP agreed within 0.05 eV on a centre and 1 point on a share nine times in ten, but another choice of orbitals often changes a share by 10 to 60% of itself, and typically moves a centre by 0.1 eV, or by 0.3 for an early metal's d and 0.7 for a metal's p."}, "notes": ["Our DFT code projects the states on free atoms' orbitals, made orthogonal by Löwdin's method, and our own script averages over energy, so counts and shares are approximate.", "A shell's centre is the mean energy of the middle 80% of its filled states, over all its element's atoms, and its marks are the means around their 10% and 90% points. Its count includes its share of the bonds, so a formally empty shell has one too.", "What a shell has below the lowest energy that is counted, as in the 2s bands of N, O and F, is left out, so its count can be short.", "Energies are from the Fermi level, and states are counted down to −12 eV, or −17 for Ga 4s. A shell may have gaps between its marks, so its centre is a mean and needn't be a level. Weight in a distant band can pull a mark far out, and the centre too.", "Densities of states are of both spins, and are converged to about 5%, except beside narrow peaks and in dips. Those at the Fermi level are averaged over about 0.1 eV, so beside a steep edge they take in its tail.", "The rest of the states lies in shells that aren't named, such as most elements' outer s, or in no orbital, as between the atoms. Most metals' empty p shells aren't projected on, so their neighbours' counts and shares take in part of that weight."], "structure": {"cell": {"a": 3.263, "c": 13.978}, "sites": [["Zr", "4f", "1/3", "2/3", 0.5906], ["Ga", "2c", "1/3", "2/3", 0.25], ["N", "2a", 0, 0, 0]], "relaxed_in": "r²SCAN", "starting_structure": "a calculated one, made by putting other elements into a structure from the Materials Project or the Crystallography Open Database and relaxing it with the learned potential PET-OMat"}, "values": {"filled_shells": {"Zr 4d": {"electrons_per_atom": 2.8, "centre_eV": -2.87, "lower_mark_eV": -6.0, "upper_mark_eV": -0.6}, "Ga 4s": {"electrons_per_atom": 1.2, "centre_eV": -6.2, "lower_mark_eV": -8.4, "upper_mark_eV": -3.6}, "Ga 4p": {"electrons_per_atom": 2.2, "centre_eV": -2.41, "lower_mark_eV": -6.5, "upper_mark_eV": -1.1}, "N 2p": {"electrons_per_atom": 4.0, "centre_eV": -5.36, "lower_mark_eV": -6.2, "upper_mark_eV": -4.4}}, "states_at_the_fermi_level_per_eV_per_atom": 0.31, "mean_states_per_eV_per_atom_in_ranges_from_the_fermi_level": {"−1.5 to 0 eV": 0.41, "−0.3 to 0 eV": 0.3, "0 to 0.3 eV": 0.35, "0 to 1.5 eV": 0.46}, "shares_at_the_fermi_level_percent": {"Zr 4d": 77, "Ga 4p": 15, "N 2p": 4, "Ga 4s": 1, "the rest": 4}, "states_at_the_fermi_level_per_eV_per_atom_of_its_element": {"Zr 4d": 0.47, "Ga 4s": 0.009, "Ga 4p": 0.18, "N 2p": 0.049}}, "ground_state": {"method": "r²SCAN", "program": "our DFT code", "energy_above_hull_meV_per_atom": 69, "magnetic_order": "none"}, "notes_on_the_results": {"notes": ["Within 1.5 eV of the Fermi level the density of states, per eV and atom and averaged over about 0.1 eV, is highest (0.87) at −1.45 eV. It stays above half of that from −2.53 to −1.02 eV, which reaches beyond those 1.5 eV. Within 1.5 eV of the Fermi level it is lowest (0.25) at −0.70 eV."]}, "run_times": {"this_property": ["Our DFT code, r²SCAN single point with density of states (8 atoms, 507 k-points, 2,645-point k-mesh for the density of states): 34 s on 4 vCPUs (AMD EPYC)."]}}